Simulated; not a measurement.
{"formula": "CsRb3Ag2Bi2", "space_group": "Pm", "property": "refractive index and optical absorption", "method": {"name": "r²SCAN with spin–orbit coupling, by independent particles, with the shift that would give HSE06's gap without the coupling, and without excitons, local fields or phonons", "program": "dft", "known_error": "In our tests it missed 15 measured gaps of compounds of Tl, Pb or Bi by 0.4 eV on average, mostly too low, and eight refractive indices were 4% too high."}, "notes": ["Each transition is smeared by 0.1 eV, which limits how well an onset is placed.", "The remaining notes are on the crystal's structure and ground state.", "The gap in r²SCAN+rVV10 is typically 20 to 30% too narrow, by our tests.", "With spin–orbit coupling a gap in r²SCAN+rVV10 is usually too narrow, so it needn't be nearer the real one than the gap without."], "caution": "Some of these results are doubtful; see the notes after them.", "structure": {"cell": {"a": 6.792, "b": 6.621, "c": 7.305, "beta": 105.73}, "sites": [["Cs", "1a", 0, 0, 0], ["Rb", "1a", 0.3535, 0, 0.6723], ["Rb", "1b", 0.0645, 0.5, 0.3381], ["Rb", "1b", 0.7165, 0.5, 0.6692], ["Ag", "2c", 0.5384, 0.2504, 0.1713], ["Bi", "1a", 0.7851, 0, 0.442], ["Bi", "1b", 0.2859, 0.5, 0.9043]], "relaxed_in": "r²SCAN+rVV10", "starting_structure": "a calculated one from the Open Quantum Materials Database"}, "values": {"refractive_index_at_long_wavelengths": 2.8, "electronic_permittivity": 7.82, "refractive_index_at_589_nm": 3.88, "refractive_index_at_589_nm_by_polarisation": {"at 33° from a": 2.96, "along b": 3.96, "at 49° from c": 4.54}, "birefringence_at_long_wavelengths": 0.506, "birefringence_at_589_nm": 1.582, "abbe_number": null, "onset_of_direct_absorption_at_1_per_μm_eV": 1.45, "onset_above_band_gap_eV": 0.4, "onset_of_direct_absorption_at_10_per_μm_eV": 1.87, "direct_absorption_at_589_nm_per_μm": 23, "efficiency_of_an_ideal_solar_cell_0.5_μm_thick_by_direct_absorption_percent": 21.6}, "ground_state": {"method": "r²SCAN+rVV10", "program": "dft", "energy_above_hull_meV_per_atom": 4, "magnetic_order": "none"}, "notes_on_the_results": {"notes": ["Every transition is moved up by 0.18 eV, which without the coupling would make the least direct gap 1.36 eV, as in HSE06. The coupling narrows r²SCAN's least direct gap by 0.08 eV, to 1.10 eV, which the shift makes 1.28 eV. It narrows r²SCAN's band gap by 0.27 eV, and the same change turns the 1.32 eV in HSE06 into 1.04 eV.", "The absorption at 589 nm is rough: near that height above the edge, a sum on this k-mesh without the coupling is up to 20% off the converged absorption. The absorption that is given below without the coupling is the converged one.", "Some polarisation reaches 1 per μm at 1.41 eV, and at 1.54 eV all of them do, a spread of 0.12 eV. The first polarisation lies along b and the last at 30° from c, 90° apart.", "Up to 8 eV, the mean ε₂, smoothed by 0.1 eV, has a peak of 12 at 2.4 eV.", "Light of 589 nm lies above the direct gap, so the index there is the real part of a complex one, which we haven't tested and which can change fast with the wavelength. The mean index doesn't rise from 656 nm to 486, where it is 3.82 and 3.13, so it has no Abbe number.", "Sunlight (AM1.5G) offers 46.0 mA/cm² above the band gap of 1.04 eV, of which a film 500 nm thick on a mirror, with no reflection at its front, absorbs 31.6 by direct transitions. With only the radiative loss of a perfect absorber with that gap, a film's efficiency would be 21.6%.", "Without the coupling, by the same functional and shift, absorption would reach 1 per μm at 1.80 eV, which is 0.48 eV above its band gap of 1.32 eV; the spread between polarisations would be 0.08 eV; at 589 nm the absorption would be 7.0 per μm and the index 3.98; a film's efficiency would be 19.5%."]}, "run_times": {"this_property": ["r²SCAN single point, 2 runs (8 atoms): 18 s (30 k-points) and 48 s (120 k-points) on 4 vCPUs (Intel Xeon).", "r²SCAN single point with band energies (8 atoms, 30 k-points, bands at 85 k-points): 8 s on 16 vCPUs (AMD EPYC).", "r²SCAN single point with band energies, 3 runs (8 atoms, 30 k-points): from 25 s (bands at 14 k-points) to 25 s (bands at 15 k-points) on 4 vCPUs (Intel Xeon), summing to 75 s.", "HSE06 single point with band energies (8 atoms, 40 k-points, bands at 5 k-points): 19 s on 16 vCPUs (AMD EPYC).", "r²SCAN+SOC single point with band energies (8 atoms, 30 k-points, with a search for the band edges over many further k-points): 10 s on 16 vCPUs (AMD EPYC).", "r²SCAN+SOC single point with independent-particle optics (8 atoms, 126 k-points, 1,008-point k-mesh for the optics, 212 bands): 6.1 min on 16 vCPUs (Intel Xeon).", "r²SCAN single point with independent-particle optics (8 atoms, 126 k-points, 1,008-point k-mesh for the optics, 106 bands): 82 s on 16 vCPUs (Intel Xeon).", "r²SCAN single point with independent-particle optics (8 atoms, 60 k-points, 30-point k-mesh for the optics, 106 bands, k·p interpolation between the k-points): 1.8 min on 4 vCPUs (Intel Xeon).", "Together these used 2.4 vCPU-hours."]}}